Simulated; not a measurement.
{"formula": "Hf8Rh2O", "space_group": "C2/m", "property": "Bader charges", "method": {"name": "r²SCAN, with Bader's analysis of the density", "program": "our DFT code", "known_error": "In our tests on over 100 crystals, our DFT code's and VASP's mean charges of an element differed by 0.01 e in the median, and by about 0.3 e at most, in perchlorates, where our DFT code's match a calculation with all the electrons."}, "notes": ["Sites are numbered by element in the order of the structure's list, and are given only where an element's atoms differ by 0.05 e or more.", "A Bader charge is not an oxidation state: in a salt it's usually smaller, and in an alloy it also counts how the atoms share the space.", "Our own script averages the atoms' charges, and gives any maximum of the density on a bond between two like atoms of a non-metal or metalloid to those atoms.", "Electrons between the atoms, as in an electride, count as an atom's unless the density has a maximum there.", "The values leave out spin–orbit coupling."], "values": {"mean_charges_e": {"Hf": 0.71, "Rh": -2.09, "O": -1.53}, "charges_of_unlike_sites_e": {"Hf1": 0.44, "Hf2": 1.11, "Hf3": 0.62, "Hf4": 0.67}, "mean_basin_volumes_Å3": {"Hf": 18.4, "Rh": 24.1, "O": 10.9}}, "structure": {"cell": {"a": 16.258, "b": 3.273, "c": 7.856, "beta": 98.63}, "sites": [["Hf", "4i", 0.0897, 0, 0.5382], ["Hf", "4i", 0.1455, 0, 0.0027], ["Hf", "4i", 0.2963, 0, 0.6578], ["Hf", "4i", 0.483, 0, 0.7942], ["Rh", "4i", 0.3149, 0, 0.2328], ["O", "2a", 0, 0, 0]], "relaxed_in": "r²SCAN", "starting_structure": "a calculated one from the Alexandria database"}, "ground_state": {"method": "r²SCAN", "program": "our DFT code", "energy_above_hull_meV_per_atom": 51, "magnetic_order": "none"}, "run_times": {"this_property": ["Our DFT code, r²SCAN single point with Bader charges (11 atoms, 450 k-points): 48 s on 16 vCPUs (Intel Xeon)."]}}